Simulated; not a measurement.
{"fragment": "CHOH", "formula": "CH2O", "face": "Rh(111)", "about": "Part of a network of reactions for the thermal atomic layer deposition of Rh on itself. The slab was cut from the crystal at rev-vdW-DF2's lattice (a = 3.811 Å), and is 6.6 Å thick, with its lowest 50% of atoms held. In rev-vdW-DF2's tests of this slab with Cl, CO and an adatom, a finer k-mesh than the energies' moved an energy of adsorption by up to 0.01 eV (0.6%), a wider cell (where the site was the same) by 0.04 eV (2.1%), and more held layers by 0.06 eV (3.0%), where the percentages are of those energies' mean size. The clean slab has no moment in rev-vdW-DF2, but r²SCAN+rVV10 has a magnetic state that is 3 meV an atom lower, which isn't used.", "method": "Plane-wave PAW DFT. rev-vdW-DF2 made the structures and vibrations, from starts that learned potentials proposed, and r²SCAN+rVV10, optB88-vdW and RPBE are single points on those structures. optB88-vdW is close kin to rev-vdW-DF2, so their agreement shows little, and RPBE has no dispersion, so it binds large fragments too weakly. A star marks what is adsorbed. Each fragment is alone in its cell on a clean face, where a film that grows is crowded and rough. Energies are electronic, with no zero-point energy unless they say so. The slab is Rh64, with its lowest 32 atoms held, in a cell of 1.01 nm² by 22.5 Å, with a dipole correction. Its k-mesh is 2×2 shifted for structures and 3×3 shifted for energies, which are extrapolated from a Gaussian smearing of 0.2 eV. Each energy had a search for lower electronic states. rev-vdW-DF2's also tested for a magnet, and the other methods have spin only where it found one. Free molecules and solids were relaxed in rev-vdW-DF2 too, in cells and meshes of their own, and each method has one cutoff for them and the slab. Atoms count as bonded within 1.22 times the sum of their covalent radii plus 0.1 Å, and hollows of different stacking aren't told apart. Wavenumbers are with the slab held still, so by the reduced mass the stretch of a bond to one of its atoms is too low, by up to about half where that atom is much the lighter.", "search": "The learned potential PET-MAD relaxed 40 starts, which were made by docking it at random sites. It then tried 16 changes to the lowest. Another learned potential relaxed 96 more starts. DFT relaxed 4 of the proposed structures.", "known_errors": ["Against 9 binding energies of H, O and small molecules on Ru, Rh and Ir, derived from measurements, the mean absolute error was 0.33 eV (29% of the mean size) in rev-vdW-DF2, 0.49 (43%) in r²SCAN+rVV10, 0.33 (29%) in optB88-vdW and 0.29 (25%) in RPBE. In rev-vdW-DF2, all of them were too strong. RPBE's error is mostly that of NH₃ and two alkanes, which it binds too weakly or not at all. In rev-vdW-DF2, 7 differences between them of over 0.2 eV (0.61 on average) were 25% off, and 100% had the right sign. So rev-vdW-DF2 missed our pass mark (0.2 eV and 25%, with differences under 50% off and 85% right in sign). Trends between faces are barely tested. No measured case had a halogen, a precursor or a large ligand, or was on Mo or a compound.", "A random 75 early fragments were searched again, about three times as hard and from another seed. In rev-vdW-DF2 that found a state over 0.1 eV lower (3% of a mean formation energy) in 6 of them, by at most 0.8 eV. The larger ones among them had had about 50 to 65 starts on PET-MAD, where later ones have 112."], "first_starts_that_became_something_else_on_PET-MAD": {"COH* + H*": 4}, "formation_energy_eV": {"reaction": "CH4(g) + H2O(g) → CHOH* + 2 H2(g)", "rev-vdW-DF2": 1.21, "r²SCAN+rVV10": 1.27, "optB88-vdW": 1.21, "RPBE": 1.91, "range": "0.70 eV, 50% of their mean size (0.06 eV without RPBE)", "signs": "agree"}, "in_rev-vdW-DF2": {"bonded": "C to 2 Rh", "bonds_to_the_slab_Å": {"C1–Rh(s)": [2.06, 2.06]}, "own_bonds_Å": {"C1–H2": 1.11, "C1–O3": 1.36, "O3–H4": 0.99}, "bader_charge_e": -0.07, "bader_charges_e": {"C1": 0.37, "H2": 0.05, "O3": -1.03, "H4": 0.54}, "work_function_eV": {"clean": 5.43, "with_it": 5.39}, "d_band_centre_of_the_bonded_atoms_when_clean_eV": -1.77, "largest_move_of_a_slab_atom_Å": 0.13, "wavenumbers_cm-1": "82 115 269 314 380 462 804 1104 1133 1335 2853 3331", "poses_and_their_eV_above_it_on_the_structures_mesh": [["C to 3 Rh; H to 1 Rh", -0.01], ["C to 2 Rh", 0.0], ["C to 2 Rh; O to 1 Rh", 0.03], ["C to 1 Rh", 0.09]], "structure_Å": "C1 0.00 0.00 1.70; H2 0.86 -0.50 2.19; O3 -0.79 0.46 2.70; H4 -1.58 0.92 2.31; Rh(s) -0.79 -1.09 0.13; Rh(s) 0.55 1.22 0.13"}, "run_times": ["a search for a fragment's poses with the learned potential PET-MAD (68 atoms): 130 s on 16 vCPUs (AMD EPYC).", "relaxations with a learned potential, and not DFT (68 atoms): 6 s on one shared H100.", "rev-vdW-DF2 relaxation of a slab, 5 runs (64 to 68 atoms): 27 to 79 s each on 16 vCPUs (AMD EPYC).", "rev-vdW-DF2 single point on a slab, with a search for lower electronic states, 4 runs (64 to 68 atoms): 21 to 254 s each on 16 vCPUs (AMD EPYC).", "r²SCAN+rVV10 single point on a slab, with a search for lower electronic states, 2 runs (64 to 68 atoms): 103 to 122 s each on 16 vCPUs (AMD EPYC).", "optB88-vdW single point on a slab, with a search for lower electronic states, 2 runs (64 to 68 atoms): 43 to 45 s each on 16 vCPUs (AMD EPYC).", "RPBE single point on a slab, with a search for lower electronic states, 2 runs (64 to 68 atoms): 26 to 34 s each on 16 vCPUs (AMD EPYC).", "rev-vdW-DF2 force constants of an adsorbate by finite differences in the DFT code (68 atoms): 267 s on 16 vCPUs (AMD EPYC)."]}